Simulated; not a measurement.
{"formula": "Sr2NdPaS6", "space_group": "P2_1/c", "property": "refractive index and optical absorption", "method": {"name": "r²SCAN+rVV10 by independent particles, moved to HSE06's gap, without excitons, local fields, phonons or spin–orbit coupling", "program": "our DFT code", "known_error": "We have no test with 4f electrons held in the core, and in our tests on 54 other crystals with direct gaps over 1.2 eV, it missed the refractive index measured below the gap by 3% on average."}, "notes": ["The onsets share the error of HSE06's gap. In our three tests on gaps that end in an empty f level, HSE06 without spin–orbit coupling lay 0 to 1.1 eV above the measured optical gap.", "Coordinates of k are in the reciprocal axes of the conventional cell.", "The remaining notes are on the crystal's structure and ground state.", "Few compounds of Pa have been made, so a missing competing phase is likelier than usual.", "Nd is calculated as trivalent, with its 4f electrons held in the core, so their moment and levels are left out. Its PAW file is pslibrary's, regenerated with an added f projector that was set by agreement with VASP.", "The gap in r²SCAN+rVV10 is usually too narrow, but the 4f levels that are left out, above all Pr's and Tb's, can really lie inside a wide gap, and make the real one narrower still.", "With spin–orbit coupling a gap in r²SCAN+rVV10 is usually too narrow, so it needn't be nearer the real one than the gap without.", "The ground state's values with spin–orbit coupling are our DFT code's without it, plus the changes that VASP finds in r²SCAN, since our DFT code can't add it with our PAW files that hold 4f electrons in the core."], "caution": "Some of these results are doubtful; see the notes after them.", "structure": {"cell": {"a": 6.962, "b": 7.521, "c": 12.343, "beta": 124.26}, "sites": [["Sr", "4e", 0.2207, 0.0834, 0.7496], ["Nd", "2a", 0, 0, 0], ["Pa", "2d", 0.5, 0, 0.5], ["S", "4e", 0.1308, 0.184, 0.4368], ["S", "4e", 0.2568, 0.7008, 0.4324], ["S", "4e", 0.3845, 0.0449, 0.2585]], "relaxed_in": "r²SCAN+rVV10", "starting_structure": "a calculated one from the Alexandria database"}, "values": {"refractive_index_at_long_wavelengths": 2.36, "electronic_permittivity": 5.56, "refractive_index_at_589_nm": 2.5, "refractive_index_at_589_nm_by_polarisation": {"at 7° from a": 2.49, "nearly perpendicular to the ab plane": 2.5, "along b": 2.52}, "birefringence_at_long_wavelengths": 0.029, "birefringence_at_589_nm": 0.035, "abbe_number": 11, "onset_of_direct_absorption_at_1_per_μm_eV": 3.33, "onset_above_band_gap_eV": 0.17, "onset_of_direct_absorption_at_10_per_μm_eV": 3.47, "direct_absorption_at_589_nm_per_μm": 0, "efficiency_of_an_ideal_solar_cell_0.5_μm_thick_by_direct_absorption_percent": 2.2}, "ground_state": {"method": "r²SCAN+rVV10", "program": "our DFT code", "energy_above_hull_meV_per_atom": 0, "magnetic_order_without_4f_moments": "none"}, "notes_on_the_results": {"notes": ["Every transition is moved up by 0.92 eV, which makes the least direct gap 3.16 eV, as in HSE06. That is also its band gap.", "The transition across r²SCAN+rVV10's least direct gap, at the zone-boundary point k = (0.5, 0, 0), is forbidden or nearly so: its Kane energy 2|p|²/m is under 0.01 eV. The first transition at that point whose mean Kane energy is 1 eV or more lies 0.32 eV higher.", "The polarisations' onsets lie close together: their spread, from where one reaches 1 per μm to where all do, is 0.04 eV.", "Up to 10 eV, the mean ε₂, smoothed by 0.1 eV, has peaks of 5.8 at 3.9 eV, 8.1 at 5.8 eV and 5.6 at 7.9 eV.", "Sunlight (AM1.5G) offers 1.2 mA/cm² above the band gap of 3.16 eV, of which a film 500 nm thick on a mirror, with no reflection at its front, absorbs 0.8. With only the radiative loss of a perfect absorber with that gap, a film's efficiency would be 2.2%.", "If p, d or f levels of Pa form a band edge, spin–orbit coupling mixes them, which can brighten a weak or forbidden transition, though not one that parity forbids. The 4f electrons of Nd are held in the core, so every transition from or to them is missing, and the real crystal can absorb light below these onsets. r²SCAN+rVV10 misplaces the f levels of Pa, so the transitions from or to them are unreliable.", "Spin–orbit coupling, which is left out, narrows the least direct gap by an estimated 0.24 eV, and may move the onsets by as much.", "The remaining notes are on the crystal's structure and ground state.", "The ground state's band edges weren't searched for again with spin–orbit coupling, so its gap with that may be too wide."]}, "run_times": {"this_property": ["Our DFT code, HSE06 single point with band energies (20 atoms, 24 k-points, bands at 5 k-points): 5.4 min on 32 vCPUs (Intel Xeon).", "Our DFT code, r²SCAN+rVV10 single point with independent-particle optics (20 atoms, 36 k-points, 18-point k-mesh for the optics, 230 bands, k·p interpolation between the k-points): 59 s on 16 vCPUs (Intel Xeon).", "Our DFT code, r²SCAN+rVV10 single point with independent-particle optics (20 atoms, 36 k-points, 1 k-point for the optics, 90 empty bands): 20 s on 16 vCPUs (Intel Xeon).", "Together these used 3.2 vCPU-hours."]}}